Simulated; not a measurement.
{"formula": "CaIrZnGa", "space_group": "C2/m", "property": "orbital make-up of the electronic states", "method": {"name": "r²SCAN, with Löwdin's projections of the states", "program": "our DFT code", "known_error": "In our tests on 61 crystals, our DFT code and VASP agreed within 0.05 eV on a centre and 1 point on a share nine times in ten, but another choice of orbitals often changes a share by 10 to 60% of itself, and typically moves a centre by 0.1 eV, or by 0.3 for an early metal's d and 0.7 for a metal's p."}, "notes": ["Our DFT code projects the states on free atoms' orbitals, made orthogonal by Löwdin's method, and our own script averages over energy, so counts and shares are approximate.", "A shell's centre is the mean energy of the middle 80% of its filled states, over all its element's atoms, and its marks are the means around their 10% and 90% points. Its count includes its share of the bonds, so a formally empty shell has one too.", "In our tests against measurement (in arXiv:1505.05245 and arXiv:2007.11150), r²SCAN put the d states of Zn and Cd 1.6 to 3.2 eV too high.", "Energies are from the Fermi level, and states are counted down to −12 eV, or −17 for Zn 3d, Ga 4s and Ga 4p. A shell may have gaps between its marks, so its centre is a mean and needn't be a level. Weight in a distant band can pull a mark far out, and the centre too.", "Densities of states are of both spins, and are converged to about 5%, except beside narrow peaks and in dips. Those at the Fermi level are averaged over about 0.1 eV, so beside a steep edge they take in its tail.", "The rest of the states lies in shells that aren't named, such as most elements' outer s, or in no orbital, as between the atoms. Most metals' empty p shells aren't projected on, so their neighbours' counts and shares take in part of that weight.", "The empty d shell of Ca is projected on for the shares, and not for the counts.", "The d shell of Ca is wide enough to take in part of the neighbours' states, so its weight at the Fermi level can be too high.", "These states are calculated without spin–orbit coupling, which would split Ir 5d."], "values": {"filled_shells": {"Ir 5d": {"electrons_per_atom": 8.4, "centre_eV": -2.56, "lower_mark_eV": -4.6, "upper_mark_eV": -1.2}, "Zn 3d": {"electrons_per_atom": 10.0, "centre_eV": -7.3, "lower_mark_eV": -7.6, "upper_mark_eV": -6.9}, "Ga 4s": {"electrons_per_atom": 1.4, "centre_eV": -6.75, "lower_mark_eV": -9.0, "upper_mark_eV": -1.6}, "Ga 4p": {"electrons_per_atom": 2.6, "centre_eV": -3.21, "lower_mark_eV": -6.5, "upper_mark_eV": -0.6}}, "states_at_the_fermi_level_per_eV_per_atom": 0.37, "mean_states_per_eV_per_atom_in_ranges_from_the_fermi_level": {"−1.5 to 0 eV": 0.48, "−0.3 to 0 eV": 0.36, "0 to 0.3 eV": 0.37, "0 to 1.5 eV": 0.44}, "shares_at_the_fermi_level_percent": {"Ga 4p": 27, "Ir 5d": 22, "Ca 3d": 22, "Ga 4s": 3, "Zn 3d": 1, "the rest": 24}, "states_at_the_fermi_level_per_eV_per_atom_of_its_element": {"Ca 3d": 0.33, "Ir 5d": 0.33, "Zn 3d": 0.011, "Ga 4s": 0.048, "Ga 4p": 0.4}}, "structure": {"cell": {"a": 10.895, "b": 4.188, "c": 6.63, "beta": 91.59}, "sites": [["Ca", "4i", 0.066, 0, 0.2503], ["Ir", "4i", 0.2174, 0, 0.6995], ["Zn", "4i", 0.3165, 0, 0.0539], ["Ga", "4i", 0.3783, 0, 0.4336]], "relaxed_in": "r²SCAN", "starting_structure": "a calculated one from the Open Quantum Materials Database"}, "ground_state": {"method": "r²SCAN", "program": "our DFT code", "energy_above_hull_meV_per_atom": 37, "magnetic_order": "none"}, "notes_on_the_results": {"notes": ["Within 1.5 eV of the Fermi level the density of states, per eV and atom and averaged over about 0.1 eV, is highest (0.75) at −1.45 eV. Within 1.5 eV of the Fermi level it is lowest (0.35) at +0.30 eV."]}, "run_times": {"this_property": ["Our DFT code, r²SCAN single point with density of states, 2 runs (8 atoms, 486 k-points, 2,890-point k-mesh for the density of states): 45 to 46 s each on 16 vCPUs (AMD EPYC).", "Of these, the runs added for the analysis of the shells (methods run: r²SCAN) used 12 vCPU-minutes.", "Of these, the runs added for the analysis of the Fermi level (methods run: r²SCAN) used 12 vCPU-minutes.", "A calculation may also rest on runs that weren't added for it."]}}